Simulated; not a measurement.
{"what": "Modifying a surface, as before an etch: added O, on bare β-Mo₂N(001)", "coverage": "32 O atoms in the cell, which is 22.2 per nm², or 4 for each (1×1) cell of the unreconstructed face", "series": "The coverage changes, through 1, 4, 8, 12, 16, 24 and 32 in the cell.", "method": "Plane-wave PAW DFT in our DFT code, with a smooth cutoff centred on 570 eV, a Γ-centred 3×3 mesh, a dipole correction, and Gaussian smearing of 0.2 eV, extrapolated to zero. Slabs and gases were relaxed in r²SCAN+rVV10. RPBE and rev-vdW-DF2 are single points on the r²SCAN+rVV10 structures and lattice, and of those only rev-vdW-DF2 has dispersion. The cell keeps the untreated lattice, so a modified layer can be strained. Energies have no zero-point, thermal or spin–orbit terms, and none is a barrier. Each slab's energy had a search for lower electronic states, spin-polarised ones included. Each gas is the lowest of a few shapes, in each functional's own lowest spin, which needn't be the measured ground state.", "starting_surface": "Mo₆₄N₃₂, over 144.3 Å². The slab was cut from the bulk crystal, with 4 atomic layers. The lowest 2 are held at the bulk's places. The best arrangements from annealing with the learned potential PET-MAD-S were at most 0.01 eV lower in DFT. In r²SCAN+rVV10 this slab is slightly lower with weak magnetic moments, which may be an artefact of the functional.", "search": "Basin hopping with short anneals, on the learned potentials PET-MAD-XS and PET-MAD-S (1.6), which have no spin, tried 23,580 structures, with the added atoms on the surface, in its bonds and beneath it. From the lowest, 200 more were tried on another learned potential. The surface's own atoms could move, but none was added or lost. A structure didn't count if a molecule had come off, if two like added atoms had bonded, if one lay among the held atoms, or if it stood over 6 Å above the starting top. DFT calculated 19 of them and relaxed 2, with PET-MAD-S choosing the optimiser's steps. The lowest in this cell needn't be the real surface's form, nor one that it can reach.", "known_errors": "This surface's values haven't been checked against measurements. On elemental metals, r²SCAN+rVV10 overbound 14 measured adatoms by a mean 12% of their bonds (0.41 eV), and RPBE erred by 5%. Against nine measured enthalpies of reactions among main-group gases, the bare electronic energies were off by a mean 2% (0.16 eV) in r²SCAN+rVV10, 8% in RPBE, 5% in rev-vdW-DF2 and 2% in HSE06. Against four of tungsten's fluorides, which also lack spin–orbit coupling, r²SCAN+rVV10 overbound by a mean 7% (0.9 eV). Removal energies haven't been checked against measurements, and aren't etch rates. They can jump by several eV between coverages, with how well the hole heals. Of about 1,600 whose remaining atoms another calculation also reached, a fifth were over 10% lower with the rest in its lowest known form. RPBE's removal energies can be far below the others'. In one test each on Si, TiN and HfO₂, relaxing the slabs in RPBE at its own volume raised them by 1, 5 and 19% (up to 0.65 eV), which closed under a fifth of that difference. A second search, twice as hard and from another seed, ended over 0.05 eV a cell above or below the first in 3 of 78 plain overlayers, and in 33 of 76 rebuilt layers. Those 33 differed by a median 3% of the mean reaction energy (0.04 eV), and four by over 10%. On the same structures and one k-point, VASP differed from our DFT code by a mean 0.7% in both 173 reaction energies (0.01 eV) and 100 removal energies (0.03 eV). Lower structures can still have been missed. A rebuilt layer's shift of levels depends on the structure that its search ended in, which all the methods share. In 76 such layers a second search moved it by a mean 22% (0.24 eV) in r²SCAN+rVV10, and by up to 2 eV, with a change of sign. It moved 78 plain overlayers' shifts by a mean 4%, and seven of those by 0.05 to 0.5 eV.", "doubts": ["Some of these results are doubtful; see the notes after them."], "lowest_structure_in_r²SCAN+rVV10": "Back bonds broken in the cell: 28. Added atoms that lie beneath a neighbour: 0. Atoms other than H, N, O, S and halogens that lie over 1.2 Å from the starting places that they best match: 8 Mo (up to 3.5 Å; 4 lifted by over 1.5 Å, and at most 2.7). With so many moved, another matching of the atoms could give far fewer broken and new bonds. New bonds among the surface's own atoms: 8 Mo–N.", "reaction_energies_eV (negative is downhill)": [{"reaction": "1/2 O₂(g) → O(surface)", "mean_from_the_starting_surface": {"r²SCAN+rVV10": -3.32, "RPBE": -2.73, "rev-vdW-DF2": -3.16}, "methods_on_its_sign": "they agree", "mean_from_24_to_32_in_the_cell": {"r²SCAN+rVV10": -3.2, "RPBE": -2.4, "rev-vdW-DF2": -2.94}}, {"reaction": "O(g) → O(surface)", "mean_from_the_starting_surface": {"r²SCAN+rVV10": -6.15, "RPBE": -5.62, "rev-vdW-DF2": -6.24}, "methods_on_its_sign": "they agree"}, {"reaction": "H₂O(g) → O(surface) + H₂(g)", "mean_from_the_starting_surface": {"r²SCAN+rVV10": -0.84, "RPBE": -0.37, "rev-vdW-DF2": -0.73}, "methods_on_its_sign": "they agree"}], "taking_off_an_atom": {"about": "The energy to take one atom of the surface into the gas, alone or with ligands from within 5 Å. PET-MAD-S ranked up to 12 unlike atoms that have enough within that reach, mostly with only their own and the nearest others, and DFT relaxed what the easiest of those left behind. That had no further search, so each value is an upper bound on its reaction's energy in this cell. A lone atom was taken from a modified site. Bonds and moves are net changes, since a like atom can drop into the hole. Only these products were tried.", "from_this_surface": [{"leaves_as": "MoO(g)", "its_unpaired_electrons_in_r²SCAN+rVV10": 4, "energy_eV": {"r²SCAN+rVV10": 8.03, "RPBE": 6.13, "rev-vdW-DF2": 8.08}, "methods_on_the_sign": "they agree", "bonds_cut": {"Mo–O": 3, "Mo–N": 3}, "its_ligands": "It had 1 of its 1 ligand already.", "atoms_tried": 4, "largest_move_of_the_rest_Å": 0.5, "doubts": ["Some of these results are doubtful; see the notes after them."], "notes_on_the_results": {"doubts": ["It's magnetic in r²SCAN+rVV10 (12.7 μB over all atoms) but hardly or not at all in RPBE, so that may be r²SCAN's known excess of magnetism."]}}, {"leaves_as": "MoO₃(g)", "its_unpaired_electrons_in_r²SCAN+rVV10": 0, "energy_eV": {"r²SCAN+rVV10": 6.4, "RPBE": 3.95, "rev-vdW-DF2": 5.84}, "methods_on_the_sign": "they agree", "bonds_cut": {"Mo–O": 4}, "its_ligands": "It had 3 of its 3 ligands already.", "atoms_tried": 4, "largest_move_of_the_rest_Å": 0.5, "doubts": ["Some of these results are doubtful; see the notes after them."], "notes_on_the_results": {"doubts": ["Its relaxation ended with a force of 0.10 eV/Å.", "It's magnetic in r²SCAN+rVV10 (12.1 μB over all atoms) but hardly or not at all in RPBE, so that may be r²SCAN's known excess of magnetism.", "In r²SCAN+rVV10 the program warned of: unconfirmed state.", "In RPBE the program warned of: unconfirmed state.", "In rev-vdW-DF2 the program warned of: unconfirmed state."]}}, {"leaves_as": "NO(g)", "its_unpaired_electrons_in_r²SCAN+rVV10": 1, "energy_eV": {"r²SCAN+rVV10": 7.05, "RPBE": 5.74, "rev-vdW-DF2": 6.71}, "methods_on_the_sign": "they agree", "bonds_cut": {"Mo–O": 2, "Mo–N": 4}, "net_bonds_gained_by_the_rest": {"Mo–Mo": 2, "Mo–O": 1}, "its_ligands": "It had none of its 1 ligand, and took 1 from other atoms.", "atoms_tried": 2, "largest_move_of_the_rest_Å": 1.35, "doubts": ["Some of these results are doubtful; see the notes after them."], "notes_on_the_results": {"doubts": ["It's magnetic in r²SCAN+rVV10 (12.6 μB over all atoms) but hardly or not at all in RPBE, so that may be r²SCAN's known excess of magnetism.", "In r²SCAN+rVV10 the program warned of: unconfirmed state.", "In RPBE the program warned of: unconfirmed state.", "In rev-vdW-DF2 the program warned of: unconfirmed state."]}}], "from_the_starting_surface": [{"leaves_as": "Mo(g)", "its_unpaired_electrons_in_r²SCAN+rVV10": 6, "energy_eV": {"r²SCAN+rVV10": 6.78, "RPBE": 6.46, "rev-vdW-DF2": 7.76}, "methods_on_the_sign": "they agree", "bonds_cut": {"Mo–N": 3}, "atoms_tried": 3, "largest_move_of_the_rest_Å": 0.22, "doubts": ["Some of these results are doubtful; see the notes after them."], "notes_on_the_results": {"doubts": ["It's magnetic in r²SCAN+rVV10 (8.7 μB over all atoms) but hardly or not at all in RPBE, so that may be r²SCAN's known excess of magnetism.", "In r²SCAN+rVV10 the program warned of: unconfirmed state.", "In RPBE the program warned of: unconfirmed state.", "In rev-vdW-DF2 the program warned of: unconfirmed state."]}}]}, "the_modified_layer": {"about": "All in r²SCAN+rVV10, as means over each group. For the surface's own atoms, two numbers are the values before and after the modification. Bonds are judged by distance. A back bond joins two of the starting surface's atoms, other than H and terminal groups, and counts as broken once it's 25% longer or another atom has gone into it. ICOHP (more negative for a stronger covalent bond, and not a bond energy) and the bond order ICOBI come from our DFT code's own, still provisional projection, and compare only between bonds of the same elements. Bader's charges are left out where their basins are in doubt. Löwdin's depend on the projection, and show only trends.", "added_atoms": [{"atoms": "16 O, bonded to 2 Mo", "height_over_those_Å": 0.49, "Bader_charge_e": -1.01, "Löwdin_charge_e": -0.62, "O–Mo": {"length_Å": 1.93, "range_Å": [1.79, 2.11], "ICOHP_eV": -5.87, "ICOBI": 0.83}}, {"atoms": "8 O, bonded to 3 Mo", "height_over_those_Å": 0.61, "Bader_charge_e": -1.11, "Löwdin_charge_e": -0.68, "O–Mo": {"length_Å": 2.068, "range_Å": [1.92, 2.17], "ICOHP_eV": -3.93, "ICOBI": 0.51}}, {"atoms": "4 O, bonded to 5 Mo", "height_over_those_Å": 0.45, "Bader_charge_e": -1.23, "Löwdin_charge_e": -0.77, "O–Mo": {"length_Å": 2.254, "range_Å": [2.07, 2.43], "ICOHP_eV": -2.32, "ICOBI": 0.29}}, {"atoms": "4 O, bonded to 1 Mo", "height_over_those_Å": 1.66, "Bader_charge_e": -0.71, "Löwdin_charge_e": -0.35, "O–Mo": {"length_Å": 1.662, "ICOHP_eV": -11.91, "ICOBI": 1.96}}], "lowest_and_highest_added_atom_over_the_starting_top_Å": [-2.1, 4.0], "mean_distance_to_the_nearest_like_added_atom_Å": {"O": 2.67}, "the_surface's_atoms": [{"atoms": "12 Mo, bonded to 1 O of the added atoms", "rise_Å": 0.01, "Bader_charge_e": [0.76, 1.13], "change_of_Löwdin_charge_e": 0.24, "size_of_the_Hirshfeld_moment_μB": [0.01, 0.18], "back_bonds_an_atom": {"before": 5.0, "kept": 4.7, "broken": 0.3, "new": {"N": 0.3}}, "kept_back_bonds": {"to": "Mo, N", "length_Å": [2.399, 2.42], "ICOHP_eV": [-2.74, -2.64], "ICOBI": [0.431, 0.407]}}, {"atoms": "12 Mo, bonded to 2 O of the added atoms", "rise_Å": 0.45, "Bader_charge_e": [0.8, 1.69], "change_of_Löwdin_charge_e": 0.62, "back_bonds_an_atom": {"before": 4.3, "kept": 3.3, "broken": 1.0}, "kept_back_bonds": {"to": "Mo, N", "length_Å": [2.354, 2.284], "ICOHP_eV": [-2.89, -3.71], "ICOBI": [0.455, 0.586]}}, {"atoms": "8 Mo, bonded to 3 O of the added atoms", "rise_Å": 0.16, "Bader_charge_e": [0.78, 1.75], "change_of_Löwdin_charge_e": 0.57, "back_bonds_an_atom": {"before": 3.5, "kept": 3.0, "broken": 0.5, "new": {"N": 0.5}}, "kept_back_bonds": {"to": "Mo, N", "length_Å": [2.307, 2.285], "ICOHP_eV": [-3.3, -3.27], "ICOBI": [0.599, 0.53]}}, {"atoms": "4 lifted Mo, bonded to 5 O of the added atoms", "rise_Å": 2.74, "Bader_charge_e": [0.62, 2.72], "change_of_Löwdin_charge_e": 1.32, "back_bonds_an_atom": {"before": 4.0, "kept": 0.0, "broken": 4.0}}], "broken_back_bonds_in_the_cell": 28, "the_cell's_net_and_summed_absolute_moments_μB": {"before": [2.09, 7.2], "after": [7.19, 12.0], "note": "11.0 of that last sum lies on the held atoms at the slab's back, and not in the modified layer."}}, "levels_eV": {"work_function_before_and_after": {"r²SCAN+rVV10": [3.79, 6.13], "RPBE": [3.61, 5.86], "rev-vdW-DF2": [4.12, 6.22]}, "its_change": {"r²SCAN+rVV10": 2.34, "RPBE": 2.25, "rev-vdW-DF2": 2.09}}, "other_structures": {"others_that_r²SCAN+rVV10_relaxed_to_within_0.01_to_0.2_eV_a_cell": 0}, "structure": {"about": "Relaxed in r²SCAN+rVV10, in Cartesian Å, and without its 24 deepest atoms.", "cell": [[12.014, 0.0, 0.0], [0.0, 12.014, 0.0], [0.0, 0.0, 26.0]], "added": ["O 11.70 11.87 12.36", "O 5.70 11.87 12.36", "O 11.70 5.86 12.36", "O 5.70 5.86 12.36", "O 1.32 4.41 10.43", "O 1.32 10.42 10.43", "O 7.32 10.42 10.42", "O 7.32 4.41 10.42", "O 7.34 7.27 10.40", "O 1.33 1.26 10.40", "O 1.33 7.27 10.40", "O 7.34 1.26 10.40", "O 4.72 1.22 10.16", "O 10.73 1.22 10.16", "O 10.73 7.23 10.16", "O 4.72 7.23 10.16", "O 10.75 10.54 10.12", "O 4.74 10.54 10.12", "O 4.74 4.53 10.12", "O 10.75 4.53 10.12", "O 9.21 11.92 8.12", "O 3.20 5.91 8.12", "O 9.21 5.91 8.12", "O 3.20 11.92 8.12", "O 5.84 11.92 8.11", "O 5.84 5.91 8.11", "O 11.84 5.91 8.11", "O 11.84 11.92 8.11", "O 1.45 10.46 6.27", "O 1.45 4.46 6.27", "O 7.46 10.47 6.26", "O 7.46 4.46 6.26"], "others": ["Mo 11.85 11.89 10.71", "Mo 11.85 5.89 10.71", "Mo 5.84 11.89 10.71", "Mo 5.84 5.89 10.71", "Mo 1.49 8.86 9.56", "Mo 1.49 2.85 9.56", "Mo 7.49 8.86 9.56", "Mo 7.49 2.85 9.56", "N 2.99 8.90 8.43", "N 2.99 2.89 8.43", "N 9.00 8.90 8.43", "N 9.00 2.89 8.43", "N 0.10 8.85 8.32", "N 0.10 2.85 8.32", "N 6.10 8.85 8.32", "N 6.10 2.85 8.32", "Mo 4.53 10.21 8.18", "Mo 10.54 10.21 8.18", "Mo 4.53 4.20 8.18", "Mo 10.54 4.20 8.18", "Mo 10.52 7.51 8.17", "Mo 4.51 1.51 8.17", "Mo 4.51 7.51 8.17", "Mo 10.52 1.51 8.17", "Mo 11.85 8.87 6.29", "Mo 11.85 2.86 6.29", "Mo 5.84 2.86 6.29", "Mo 5.84 8.87 6.29", "Mo 3.04 2.91 6.24", "Mo 3.04 8.91 6.24", "Mo 9.05 8.91 6.24", "Mo 9.05 2.91 6.24", "Mo 9.12 0.23 6.22", "Mo 9.12 6.23 6.22", "Mo 3.11 0.23 6.22", "Mo 3.11 6.23 6.22", "N 1.46 1.48 6.14", "N 1.46 7.49 6.14", "N 7.47 1.48 6.14", "N 7.47 7.49 6.14", "Mo 5.91 6.12 6.11", "Mo 5.91 0.11 6.11", "Mo 11.92 6.12 6.11", "Mo 11.92 0.11 6.11", "N 4.43 10.52 6.08", "N 4.43 4.51 6.08", "N 10.44 4.51 6.08", "N 10.44 10.52 6.08", "Mo 4.51 1.50 4.20", "Mo 7.51 4.51 4.20", "Mo 4.51 7.51 4.20", "Mo 7.51 10.51 4.20", "Mo 10.51 1.50 4.20", "Mo 1.50 4.51 4.20", "Mo 10.51 7.51 4.20", "Mo 1.50 10.51 4.20", "N 0.00 3.00 4.09", "N 3.00 6.01 4.09", "N 0.00 9.01 4.09", "N 3.00 0.00 4.09", "N 6.01 3.00 4.09", "N 9.01 6.01 4.09", "N 6.01 9.01 4.09", "N 9.01 0.00 4.09", "Mo 4.51 4.51 3.97", "Mo 7.51 7.51 3.97", "Mo 4.51 10.51 3.97", "Mo 7.51 1.50 3.97", "Mo 10.51 4.51 3.97", "Mo 1.50 7.51 3.97", "Mo 10.51 10.51 3.97", "Mo 1.50 1.50 3.97"]}, "notes_on_the_results": {"doubts": ["It's magnetic in r²SCAN+rVV10 (12.0 μB over all atoms) but hardly or not at all in RPBE, so that may be r²SCAN's known excess of magnetism.", "In r²SCAN+rVV10 the program warned of: unconfirmed state.", "In RPBE the program warned of: unconfirmed state.", "In rev-vdW-DF2 the program warned of: unconfirmed state.", "Of the starting surface: It's magnetic in r²SCAN+rVV10 (7.2 μB over all atoms) but hardly or not at all in RPBE, so that may be r²SCAN's known excess of magnetism.", "An added atom is bonded to a held one, so the slab is thin for this layer."]}, "run_times": ["r²SCAN+rVV10 relaxation of the starting surface in our DFT code, with other functionals' single points (96 atoms): 3,302 s on 32 vCPUs (AMD EPYC).", "r²SCAN+rVV10 relaxations of a gas in our DFT code, with other functionals' single points, 8 runs (1 to 4 atoms): 29 to 1,217 s each on 8 vCPUs (AMD EPYC).", "relaxations with the treatment undone, on the learned potential PET-MAD-S (1.6): 28 s on 32 vCPUs (Intel Xeon 6975P-C).", "r²SCAN+rVV10 relaxations of the surfaces that products leave behind, in our DFT code, with other functionals' single points, 2 runs (95 to 126 atoms): 12,346 to 16,140 s each on 32 vCPUs (AMD EPYC, AMD EPYC 9755).", "basin hopping on the learned potentials PET-MAD-XS and PET-MAD-S (1.6), 2 runs (128 atoms): 2,998 to 3,135 s each on 16 vCPUs (AMD EPYC, Intel Xeon).", "random changes to structures, with no calculation: 8 s on 4 vCPUs (AMD EPYC).", "relaxations with a learned potential, and not DFT (128 atoms): 29 s on one shared H100.", "r²SCAN+rVV10 relaxations of a coverage's candidates in our DFT code, with other functionals' single points (128 atoms): 18,287 s on 60 vCPUs (AMD EPYC).", "r²SCAN+rVV10 relaxations of the surfaces that products leave behind, in our DFT code, with other functionals' single points (126 atoms): 22,976 s on 60 vCPUs (AMD EPYC)."]}